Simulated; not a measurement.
{"formula": "SrGa4O7", "space_group": "C2/c", "property": "electric field gradients and quadrupole couplings", "method": {"name": "r²SCAN", "program": "dft", "known_error": "In our tests on 74 crystals, 83 quadrupole couplings of various elements lay typically 10% from the measured ones, and within 25% four times in five, though small ones can be far off."}, "notes": ["The gradients are for atoms at rest. Vzz is the tensor's principal value of largest size. A coupling is the size of eQVzz/h, for the isotope's tabulated quadrupole moment Q (Stone, IAEA, INDC(NDS)-0833, 2021). A site's number counts its element's sites in the structure's order.", "The remaining notes are on the crystal's structure and ground state.", "The gap in r²SCAN is typically 20 to 30% too narrow, by our tests."], "caution": "Some of these results are doubtful; see the notes after them.", "values": {"sites": {"Sr": {"Vzz_1e21_V_per_m2": -5.72, "asymmetry": 0.65, "isotope": "87Sr", "quadrupole_coupling_size_MHz": 42.2, "highest_NQR_line_MHz": 6.79}, "Ga1": {"Vzz_1e21_V_per_m2": -7.3, "asymmetry": 0.35, "Vzz_axis": "at 25° to its shortest bond (to O)", "isotope": "69Ga", "quadrupole_coupling_size_MHz": 30.2, "highest_NQR_line_MHz": 15.4}, "Ga2": {"Vzz_1e21_V_per_m2": -4.02, "asymmetry": 0.88, "Vzz_axis": "at 24° to its shortest bond (to O)", "isotope": "69Ga", "quadrupole_coupling_size_MHz": 16.6, "highest_NQR_line_MHz": 9.32}, "O1": {"Vzz_1e21_V_per_m2": -7.63, "asymmetry": 0.99, "isotope": "17O", "quadrupole_coupling_size_MHz": 4.72, "highest_NQR_line_MHz": 1.25}, "O2": {"Vzz_1e21_V_per_m2": 7.53, "asymmetry": 0.51, "isotope": "17O", "quadrupole_coupling_size_MHz": 4.66, "highest_NQR_line_MHz": 1.34}, "O3": {"Vzz_1e21_V_per_m2": 8.38, "asymmetry": 0.47, "isotope": "17O", "quadrupole_coupling_size_MHz": 5.19, "highest_NQR_line_MHz": 1.5}, "O4": {"Vzz_1e21_V_per_m2": -8.22, "asymmetry": 0.15, "isotope": "17O", "quadrupole_coupling_size_MHz": 5.09, "highest_NQR_line_MHz": 1.52}}}, "structure": {"cell": {"a": 13.488, "b": 9.214, "c": 5.712, "beta": 105.81}, "sites": [["Sr", "4e", 0, 0.1869, 0.25], ["Ga", "8f", 0.1195, 0.4396, 0.7595], ["Ga", "8f", 0.1684, 0.0881, 0.7971], ["O", "4e", 0, 0.4651, 0.25], ["O", "8f", 0.1163, 0.0456, 0.053], ["O", "8f", 0.1205, 0.2576, 0.6466], ["O", "8f", 0.1887, 0.4375, 0.0946]], "relaxed_in": "r²SCAN", "starting_structure": "a measured one from the Crystallography Open Database"}, "ground_state": {"method": "r²SCAN", "program": "dft", "energy_above_hull_meV_per_atom": 4, "magnetic_order": "none"}, "notes_on_the_results": {"notes": ["By Löwdin's projections, Ga1's p orbital along the axis of Vzz holds 0.43 electrons, and the two across it 0.40 each on average; Ga2's p orbital along the axis of Vzz holds 0.43 electrons, and the two across it 0.41 each on average. These counts move charge from anions to cations, so they compare only between sites with like neighbours, and to about 0.03 electron. So small an imbalance says little about the gradient.", "Where the asymmetry is near 1, Vzz's sign and axis say little."]}, "run_times": {"this_property": ["r²SCAN single point with electric field gradients (24 atoms, 135 k-points): 10 s on 16 vCPUs (AMD EPYC).", "r²SCAN single point (24 atoms, 135 k-points): 16 s on 16 vCPUs (AMD EPYC).", "Together these used 6.9 vCPU-minutes."]}}